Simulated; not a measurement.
{"formula": "VFeGe", "space_group": "C2/m", "property": "Bader charges", "method": {"name": "r²SCAN, with Bader's analysis of the density", "program": "our DFT code", "known_error": "In our tests on over 100 crystals, our DFT code's and VASP's mean charges of an element differed by 0.01 e in the median, and by about 0.3 e at most, in perchlorates, where our DFT code's match a calculation with all the electrons."}, "notes": ["A Bader charge is not an oxidation state: in a salt it's usually smaller, and in an alloy it also counts how the atoms share the space.", "Our own script averages the atoms' charges, and gives any maximum of the density on a bond between two like atoms of a non-metal or metalloid to those atoms.", "Electrons between the atoms, as in an electride, count as an atom's unless the density has a maximum there.", "The remaining notes are on the crystal's structure and ground state.", "r²SCAN puts the magnetic metals Cr, Fe and Co too low in energy beside many of their compounds, so one that has been made can seem unstable, most of all where that element is among its competing phases.", "r²SCAN can give a metal moments that are too large, or that the real one lacks, and can choose the wrong order."], "caution": "The crystal's structure or ground state is in some doubt; see the notes after the results.", "structure": {"cell": {"a": 7.123, "b": 4.153, "c": 5.243, "beta": 90.82}, "sites": [["V", "2a", 0, 0, 0], ["V", "2c", 0, 0, 0.5], ["Fe", "4i", 0.324, 0, 0.2042], ["Ge", "4i", 0.3385, 0, 0.7252]], "relaxed_in": "r²SCAN", "starting_structure": "a calculated one from the Open Quantum Materials Database"}, "values": {"mean_charges_e": {"V": 0.86, "Fe": -0.11, "Ge": -0.76}, "mean_basin_volumes_Å3": {"V": 10.5, "Fe": 12.1, "Ge": 16.2}}, "ground_state": {"method": "r²SCAN", "program": "our DFT code", "energy_above_hull_meV_per_atom": 103, "magnetic_order": "antiferromagnetic"}, "notes_on_the_results": {"notes": ["The remaining notes are on the crystal's structure and ground state.", "The crystal's relaxation began in space group P6_3/mmc with 6 atoms in the primitive cell, and didn't keep that symmetry.", "Another structure of this formula, one built by analogy with a form of VNiGe, in space group Pnma, lies 51 meV per atom below the crystal.", "Against the structure on which the magnetic orders were first compared, the lowest one's relaxation strains the crystal by up to 1.3% and shifts atoms by up to 0.25 Å."]}, "run_times": {"this_property": ["Our DFT code, r²SCAN single point with Bader charges (12 atoms, 576 k-points, spin-polarised): 61 s on 16 vCPUs (Intel Xeon)."]}}